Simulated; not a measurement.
{"formula": "YPt2Ga2", "space_group": "P4/nmm", "property": "plasma frequency and Fermi velocity", "method": {"name": "r²SCAN", "program": "The DFT code and BoltzTraP2 26.3.1", "known_error": "In our tests on 28 metals, its plasma frequencies missed the measured ones by 13% in the median and were mostly too high, most of all in the magnets Fe and FeSn, at 1.7 and 2.6 times the measured."}, "notes": ["BoltzTraP2 interpolated the bands from 720 irreducible k-points. The sums over the Fermi surface are at 300 K, without spin–orbit coupling. The plasma frequency is Drude's, unscreened. All electrons are taken to have one mean free path λ, which isn't calculated. Correlations that make electrons heavier are left out."], "values": {"plasma_frequency_eV": 4.22, "rms_fermi_velocity_1e5_m_per_s": 4.86, "resistivity_times_mean_free_path_1e-16_ohm_m2": 15.3, "lowest_plasma_frequency_eV": 2.58, "highest_plasma_frequency_eV": 4.83, "resistivity_times_mean_free_path_along_best_axis_1e-16_ohm_m2": 11.8, "resistivity_times_mean_free_path_along_worst_axis_1e-16_ohm_m2": 38.3}, "structure": {"origin_choice": 2, "cell": {"a": 4.121, "c": 10.747}, "sites": [["Y", "2c", 0.25, 0.25, 0.2548], ["Pt", "2a", 0.75, 0.25, 0], ["Pt", "2c", 0.25, 0.25, 0.6389], ["Ga", "2b", 0.75, 0.25, 0.5], ["Ga", "2c", 0.25, 0.25, 0.8655]], "relaxed_in": "r²SCAN", "starting_structure": "a calculated one from the Alexandria database"}, "ground_state": {"method": "r²SCAN", "program": "dft", "energy_above_hull_meV_per_atom": 5, "magnetic_order": "none"}, "notes_on_the_results": {"notes": ["The plasma frequency is 4.83 eV in the ab plane and 2.58 along c, with a root mean square of 4.22. On their own k-mesh, these sums have 0.53 states per eV and atom at the Fermi level.", "The resistivity times λ is 11.8 × 10⁻¹⁶ Ω m² in the ab plane and 38.3 along c, with a harmonic mean of 15.3."]}, "run_times": {"this_property": ["r²SCAN single point with band energies (10 atoms, 256 k-points, bands at 50 k-points): 15 s on 4 vCPUs (AMD EPYC).", "r²SCAN single point with band energies, 6 runs (10 atoms, 256 k-points): from 10 s (bands at 276 k-points) to 21 s (bands at 320 k-points) on 16 vCPUs (AMD EPYC), summing to 93 s.", "BoltzTraP2, band interpolation and Boltzmann transport, 4 runs (10 atoms, 9 bands): from 6 s (50 irreducible k-points) to 9 s (720 irreducible k-points) on 4 vCPUs (Intel Xeon), summing to 29 s.", "Together these used 28 vCPU-minutes."]}}